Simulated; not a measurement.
{"formula": "Cs2AgU2S6", "space_group": "C2/m", "property": "relaxed structure and formation energy", "method": {"name": "r²SCAN+rVV10", "program": "dft", "known_error": "On compounds of Pa to Cm in our tests, with or without rVV10, it missed over 50 measured formation enthalpies by 0.07 to 0.08 eV per atom and 147 volumes by 2.2% on average. Its competing phases and elements may have used any of our builds. Put on one zero, their energies agreed within 0.13 meV per atom in nine of ten, but about one magnetic run in fifty ended in another state."}, "notes": ["A learned potential took the relaxation's first steps, and DFT finished it. No distortion of lower symmetry was looked for, except any that an order of spins or orbitals brings, so the crystal may be unstable against one.", "The values with spin–orbit coupling rest on a further run, with no atom moved and the spins started along c. All the others leave it out. With Pa to Cm we haven't tested the coupling's effect on the formation energy against measurement, and it can differ much between functionals and between programs.", "The hull is built from a list of measured and predicted phases of these elements, in the same method. Most of those were relaxed by a learned potential and then loosely by DFT, which in a few left the potential's cell as it was.", "In our tests the cohesive energies of 22 transition metals missed by 0.4 eV per atom on average, and a compound carries its elements' errors in proportion.", "In our tests the cohesive energies of Th to Cm missed by up to 1 eV per atom.", "A label such as S1 counts that element's sites, in the structure's order.", "The formation energy is relative to bcc Cs, fcc Ag, α-U and orthorhombic S₈.", "Our list of phases has no other structure of this formula, so none was compared.", "A partly filled 5f shell has several states in r²SCAN, and a calculation can end in one that is up to 0.1 eV per atom above the lowest, with another gap and another ranking of the magnetic orders.", "The moments on uranium are the spins alone, without the orbital moment, which opposes the spin and is usually as large or larger. The real moments on uranium, and their order, may be quite different, or they may vanish.", "Uranium has no stable isotope, so this crystal is radioactive.", "With spin–orbit coupling a gap in r²SCAN+rVV10 is usually too narrow, so it needn't be nearer the real one than the gap without.", "r²SCAN+rVV10 can choose the wrong magnetic order, or give one to a crystal that really has none."], "caution": "Some of these results are doubtful; see the notes after them.", "values": {"formation_energy_eV_per_atom": -1.476, "energy_above_hull_meV_per_atom": 43, "cohesive_energy_eV_per_atom": 4.68, "band_gap_eV": 0.15, "gap_is_direct": true, "least_direct_gap_eV": 0.15, "density_g_per_cm3": 5.17, "volume_Å3_per_atom": 30.41, "magnetic_order": "ferromagnetic", "kind_of_order_is_decided_in_this_method": false, "net_moment_μB_per_formula_unit": 3.0, "formation_energy_with_spin_orbit_eV_per_atom": -1.489, "band_gap_with_spin_orbit_eV": 0.0, "dimensions_of_bonding": 3, "is_polar": false, "nearest_neighbours_Å": {"U–S": 2.66, "Ag–S": 2.83, "Cs–S": 3.45}, "neighbours": {"Cs": "6 S (2 at 3.45, 2 at 3.47 and 2 at 3.51 Å)", "Ag": "6 S (2 at 2.83 and 4 at 2.87 Å) [AgS₆ octahedron, angles 83 to 97°]", "U": "6 S (2 at 2.66 and 4 at 2.67 Å) [US₆ octahedron, angles 83 to 93°]", "S1": "2 U at 2.67 Å, 1 Ag at 2.83 Å and 2 Cs at 3.51 Å", "S2": "2 U at 2.66 and 2.67 Å, 1 Ag at 2.87 Å and 2 Cs at 3.45 and 3.47 Å"}, "shortest_distances_of_other_pairs_Å": {"Cs–Cs": 3.79, "Ag–U": 3.96, "U–U": 3.97}, "lowest_mixture_of_other_formulas": [{"formula": "CsAgUS3", "space_group": "Cmcm", "share_of_atoms": 0.545, "formation_energy_eV_per_atom": -1.427, "structure_is_from": "the Materials Project"}, {"formula": "Cs4U3S10", "space_group": "I4/mmm", "share_of_atoms": 0.309, "formation_energy_eV_per_atom": -1.594, "structure_is_from": "Alexandria"}, {"formula": "CsU2S5", "space_group": "Immm", "share_of_atoms": 0.145, "formation_energy_eV_per_atom": -1.702, "structure_is_from": "Alexandria"}], "energy_above_that_mixture_meV_per_atom": 43}, "structure": {"cell": {"a": 6.848, "b": 11.991, "c": 8.403, "beta": 104.14}, "sites": [["Cs", "4g", 0, 0.1579, 0], ["Ag", "2c", 0, 0, 0.5], ["U", "4h", 0, 0.3344, 0.5], ["S", "4i", 0.2994, 0, 0.3192], ["S", "8j", 0.2317, 0.1791, 0.6801]], "relaxed_in": "r²SCAN+rVV10", "before_relaxation": {"source": "a calculated one from the Alexandria database", "space_group": "C2/m", "cell": {"a": 6.768, "b": 12.426, "c": 8.483, "beta": 103.78}, "sites": [["Cs", "4g", 0, 0.1536, 0], ["Ag", "2c", 0, 0, 0.5], ["U", "4h", 0, 0.3367, 0.5], ["S", "4i", 0.2891, 0, 0.3305], ["S", "8j", 0.2348, 0.1875, 0.6811]]}}, "notes_on_the_results": {"notes": ["Through its 6 S, Ag shares edges with 6 U. Through its 6 S, U shares edges with 3 Ag and 3 U. That count leaves out Cs.", "The magnetic order is undecided, since an order that lay near or below parallel spins in rougher runs has no final run on this structure.", "A distortion to a lower symmetry shifts atoms by up to 0.01 Å, which is averaged out in the structure that is given.", "The band gap is direct, at the zone-boundary point k = (0.5, 0.5, 0). Both edges of the gap belong to the majority spin. The conduction bands are as low at the zone-boundary point k = (0.5, 0.5, −0.5), to within 0.01 eV. r²SCAN puts the filled 5f levels of uranium too high and the empty ones too low, so the real gap may be much wider than r²SCAN's. Here k is in the reciprocal axes of the conventional cell.", "With spin–orbit coupling any gap is at most 0.02 eV."]}, "run_times": {"relaxation_and_ground_state": ["The learned potential PET-OMat, first guess at the structure, which DFT may not use (11 atoms): 9 s on 4 vCPUs (AMD EPYC).", "r²SCAN+rVV10 single point (11 atoms, 30 k-points, spin-polarised): 81 s on 4 vCPUs (Intel Xeon).", "r²SCAN+rVV10 single point, 9 runs (spin-polarised): from 27 s (11 atoms, 100 k-points, light settings) to 2.1 min (11 atoms, 320 k-points) on 16 vCPUs (Intel Xeon), summing to 11 min.", "r²SCAN+rVV10 relaxation, 6 runs (spin-polarised): from 3.0 min (11 atoms, 75 k-points, 8 steps) to 26 min (44 atoms, 96 k-points, 2 steps) on 16 vCPUs (Intel Xeon), summing to 68 min.", "r²SCAN+rVV10 single point (11 atoms, 100 k-points, light settings): 21 s on 4 vCPUs (Intel Xeon).", "r²SCAN+rVV10 single point, 18 runs (spin-polarised): from 19 s (11 atoms, 100 k-points, light settings) to 3.2 min (22 atoms, 192 k-points) on 16 vCPUs, summing to 19 min.", "r²SCAN+rVV10 single point with band energies, 3 runs (11 atoms, spin-polarised): from 17 s (48 k-points, bands at 18 k-points) to 54 s (140 k-points, bands at 199 k-points) on 16 vCPUs, summing to 1.7 min.", "r²SCAN+rVV10+SOC single point with band energies (11 atoms, 48 k-points, bands at 18 k-points): 80 s on 16 vCPUs (Intel Xeon).", "Together these used 27 vCPU-hours."]}}